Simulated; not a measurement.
{"formula": "Y6Ag5Ge", "space_group": "Cmmm", "property": "relaxed structure and formation energy", "method": {"name": "r²SCAN", "program": "dft", "known_error": "On alloys and other crystals with few anions or none in our tests, it missed measured formation enthalpies by 0.05 eV per atom and volumes by 1.5% on average. Its competing phases and elements may have used any of our builds. Put on one zero, their energies agreed within 0.13 meV per atom in nine of ten, but about one magnetic run in fifty ended in another state."}, "notes": ["A learned potential took the relaxation's first steps, and DFT finished it. No distortion of lower symmetry was looked for, except any that an order of spins or orbitals brings, so the crystal may be unstable against one.", "The hull is built from a list of measured and predicted phases of these elements, in the same method. Most of those were relaxed by a learned potential and then loosely by DFT, which in a few left the potential's cell as it was.", "In our tests the cohesive energies of 22 transition metals missed by 0.4 eV per atom on average, and a compound carries its elements' errors in proportion.", "The states at the Fermi level are averaged over about 0.1 eV.", "A label such as Y1 counts that element's sites, in the structure's order.", "The formation energy is relative to hcp Y (ferromagnetic in r²SCAN, unlike the real metal; the moments lower that metal by about 40 meV per Y atom), fcc Ag and diamond Ge.", "Our list of phases has no other structure of this formula, so none was compared."], "values": {"formation_energy_eV_per_atom": -0.421, "energy_above_hull_meV_per_atom": 36, "cohesive_energy_eV_per_atom": 4.0, "band_gap_eV": 0.0, "states_at_fermi_level_per_eV_per_atom": 0.6, "unenhanced_sommerfeld_coefficient_mJ_per_K2_per_mol_of_atoms": 1.42, "density_g_per_cm3": 6.71, "volume_Å3_per_atom": 23.62, "magnetic_order": "none", "dimensions_of_bonding": 3, "is_polar": false, "nearest_neighbours_Å": {"Y–Ag": 3.05, "Y–Ge": 3.1}, "neighbours": {"Y1": "2 Ge at 3.10 Å, 6 Ag (2 at 3.14, 2 at 3.16 and 2 at 3.24 Å) and 6 Y (1 at 3.53, 4 at 3.59 and 1 at 3.70 Å)", "Y2": "7 Ag at 3.05 to 3.17 Å, 1 Ge at 3.12 Å and 6 Y at 3.59 to 3.67 Å", "Ag1": "8 Y (4 at 3.11 and 4 at 3.14 Å), 2 Ge at 3.61 Å and 4 Ag at 3.61 Å", "Ag2": "8 Y (4 at 3.12, 2 at 3.16 and 2 at 3.17 Å) and 6 Ag (4 at 3.61 and 2 at 3.62 Å)", "Ag3": "8 Y (2 at 3.05, 4 at 3.13 and 2 at 3.24 Å) and 4 Ag (2 at 3.42 and 2 at 3.61 Å)", "Ge": "8 Y (4 at 3.10 and 4 at 3.12 Å) [cube]"}, "lowest_mixture_of_other_formulas": [{"formula": "YAg", "space_group": "Pm-3m", "share_of_atoms": 0.722, "formation_energy_eV_per_atom": -0.323, "structure_is_from": "the Materials Project"}, {"formula": "Y4Ge3", "space_group": "I-43d", "share_of_atoms": 0.194, "formation_energy_eV_per_atom": -1.013, "structure_is_by_analogy": true}, {"formula": "YAg2", "space_group": "I4/mmm", "share_of_atoms": 0.083, "formation_energy_eV_per_atom": -0.315, "structure_is_from": "the Materials Project"}], "energy_above_that_mixture_meV_per_atom": 36}, "structure": {"cell": {"a": 5.088, "b": 15.421, "c": 7.223}, "sites": [["Y", "4k", 0, 0, 0.2559], ["Y", "8n", 0, 0.3355, 0.2494], ["Ag", "2b", 0.5, 0, 0], ["Ag", "4i", 0, 0.1664, 0], ["Ag", "4j", 0, 0.1761, 0.5], ["Ge", "2c", 0.5, 0, 0.5]], "relaxed_in": "r²SCAN", "before_relaxation": {"source": "a calculated one from the Alexandria database", "space_group": "Cmmm", "cell": {"a": 5.126, "b": 15.482, "c": 7.251}, "sites": [["Y", "4k", 0, 0, 0.2559], ["Y", "8n", 0, 0.3358, 0.2503], ["Ag", "2b", 0.5, 0, 0], ["Ag", "4i", 0, 0.1677, 0], ["Ag", "4j", 0, 0.1738, 0.5], ["Ge", "2c", 0.5, 0, 0.5]]}}, "notes_on_the_results": {"notes": ["No lower state came from starting with parallel or opposed spins."]}, "run_times": {"relaxation_and_ground_state": ["The learned potential PET-MAD, first guess at the structure, which DFT may not use (12 atoms): 16 s on 4 vCPUs (AMD EPYC).", "r²SCAN single point, 3 runs (12 atoms): from 14 s (144 k-points, light settings) to 24 s (48 k-points, spin-polarised) on 4 vCPUs (AMD EPYC), summing to 55 s.", "r²SCAN single point, 10 runs: from 9 s (12 atoms, 144 k-points, spin-polarised, light settings) to 21 s (24 atoms, 72 k-points, spin-polarised, light settings) on 16 vCPUs (AMD EPYC), summing to 2.2 min.", "r²SCAN relaxation (12 atoms, 144 k-points, 4 steps): 13 s on 16 vCPUs (AMD EPYC).", "r²SCAN single point with band energies (12 atoms, 160 k-points, bands at 152 k-points): 16 s on 16 vCPUs (AMD EPYC).", "Together these used 47 vCPU-minutes."]}}